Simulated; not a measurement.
{"series": "Mg (in place of Cu) paired with another guest in Cu", "what_changes": "the other guest", "about": "These values are gathered from the members' own records, and the series may have further members that aren't given here. A pair of members is compared in the methods that have both. The methods disagree on it if two put it in opposite orders, each by more than any stated margin, and it's otherwise too close to tell if one is within that margin. Signs are counted likewise. A percentage is null where the mean size is within the margin. Agreement between methods doesn't show that they're right.", "quantities": [{"quantity": "the greatest binding energy among the forms calculated, positive where the two attract, in eV", "methods_and_checks": ["Plane-wave PAW DFT in VASP 6.6.1, at 0 K and with no zero-point energy, in one periodic supercell of the ideal crystal. The learned potential PET-MAD proposed starts, and r²SCAN relaxed them. PBEsol and RPBE are single points on those structures, scaled to each one's own volume, and might themselves prefer others. All three share r²SCAN's corrections for a denser k-mesh and for elastic images. Against five measured pairs of substitutional metals in Cu and Ag, r²SCAN's mean error is 0.03 eV (29%), and it missed our mark on their differences, so close members may be out of order. It binds six measured pairs with interstitial guests in Nb and Ta 8 to 80% too weakly, which met our mark for two interstitials, and missed it for an interstitial with a substitutional guest. Compounds haven't been checked. In three tests in Al and Cu, a larger cell moved r²SCAN's values by 0.001 to 0.08 eV (2 to 60%)."], "members": [{"member": "B (between the sites)", "note": "r²SCAN's are 2.90 Å apart. Its own record lists doubts.", "r²SCAN": 0.19, "PBEsol": 0.186, "RPBE": 0.164}, {"member": "C (between the sites)", "note": "r²SCAN's are 3.03 Å apart. Its own record lists doubts.", "r²SCAN": 0.139, "PBEsol": 0.143, "RPBE": 0.117}, {"member": "Cl (in place of Cu)", "note": "r²SCAN's are 2.51 Å apart.", "r²SCAN": 0.232, "PBEsol": 0.216, "RPBE": 0.223}, {"member": "F (in place of Cu)", "note": "r²SCAN's are 1.90 Å apart.", "r²SCAN": 0.751, "PBEsol": 0.701, "RPBE": 0.714}, {"member": "H (between the sites)", "note": "r²SCAN's are 3.09 Å apart.", "r²SCAN": 0.009, "PBEsol": 0.012, "RPBE": 0.006}, {"member": "Mg (in place of Cu)", "note": "r²SCAN's are 3.54 Å apart.", "r²SCAN": 0.038, "PBEsol": 0.03, "RPBE": 0.027}, {"member": "N (between the sites)", "note": "r²SCAN's are 2.00 Å apart.", "r²SCAN": 0.394, "PBEsol": 0.339, "RPBE": 0.367}, {"member": "O (between the sites)", "note": "r²SCAN's are 1.90 Å apart.", "r²SCAN": 0.794, "PBEsol": 0.75, "RPBE": 0.731}, {"member": "P (in place of Cu)", "note": "r²SCAN's are 2.67 Å apart. Its own record lists doubts.", "r²SCAN": 0.055, "PBEsol": 0.032, "RPBE": 0.064}, {"member": "S (in place of Cu)", "note": "r²SCAN's are 2.63 Å apart.", "r²SCAN": 0.187, "PBEsol": 0.169, "RPBE": 0.182}], "agreement": {"margin": 0.02, "all methods": {"on_each_member's_sign": {"agree": 9, "disagree": 0, "too_close_to_tell": 1}, "on_each_pair's_order": {"agree": 40, "disagree": 0, "too_close_to_tell": 5}}, "PBEsol against r²SCAN": {"on_each_member's_sign": {"agree": 9, "disagree": 0, "too_close_to_tell": 1}, "on_each_pair's_order": {"agree": 41, "disagree": 0, "too_close_to_tell": 4}, "mean_difference": -0.0211, "mean_absolute_difference_as_percent_of_the_mean_size": 8.1, "mean_absolute_difference_in_changes_between_members_as_percent_of_their_mean_size": 8.2}, "RPBE against r²SCAN": {"on_each_member's_sign": {"agree": 9, "disagree": 0, "too_close_to_tell": 1}, "on_each_pair's_order": {"agree": 42, "disagree": 0, "too_close_to_tell": 3}, "mean_difference": -0.0194, "mean_absolute_difference_as_percent_of_the_mean_size": 7.6, "mean_absolute_difference_in_changes_between_members_as_percent_of_their_mean_size": 7.5}}}, {"quantity": "the binding energy of the closest form calculated (r²SCAN's lowest of any within 0.15 Å of the least distance), positive where the two attract, in eV", "methods_and_checks": ["Plane-wave PAW DFT in VASP 6.6.1, at 0 K and with no zero-point energy, in one periodic supercell of the ideal crystal. The learned potential PET-MAD proposed starts, and r²SCAN relaxed them. PBEsol and RPBE are single points on those structures, scaled to each one's own volume, and might themselves prefer others. All three share r²SCAN's corrections for a denser k-mesh and for elastic images. Against five measured pairs of substitutional metals in Cu and Ag, r²SCAN's mean error is 0.03 eV (29%), and it missed our mark on their differences, so close members may be out of order. It binds six measured pairs with interstitial guests in Nb and Ta 8 to 80% too weakly, which met our mark for two interstitials, and missed it for an interstitial with a substitutional guest. Compounds haven't been checked. In three tests in Al and Cu, a larger cell moved r²SCAN's values by 0.001 to 0.08 eV (2 to 60%)."], "members": [{"member": "B (between the sites)", "note": "r²SCAN's are 2.27 Å apart. Its own record lists doubts.", "r²SCAN": -0.254, "PBEsol": -0.29, "RPBE": -0.234}, {"member": "C (between the sites)", "note": "r²SCAN's are 2.12 Å apart. Its own record lists doubts.", "r²SCAN": -0.031, "PBEsol": -0.086, "RPBE": -0.023}, {"member": "Cl (in place of Cu)", "note": "r²SCAN's are 2.51 Å apart.", "r²SCAN": 0.232, "PBEsol": 0.216, "RPBE": 0.223}, {"member": "F (in place of Cu)", "note": "r²SCAN's are 1.90 Å apart.", "r²SCAN": 0.751, "PBEsol": 0.701, "RPBE": 0.714}, {"member": "H (between the sites)", "note": "r²SCAN's are 2.02 Å apart.", "r²SCAN": 0.001, "PBEsol": -0.019, "RPBE": -0.004}, {"member": "Mg (in place of Cu)", "note": "r²SCAN's are 2.71 Å apart.", "r²SCAN": -0.15, "PBEsol": -0.159, "RPBE": -0.15}, {"member": "N (between the sites)", "note": "r²SCAN's are 2.00 Å apart.", "r²SCAN": 0.394, "PBEsol": 0.339, "RPBE": 0.367}, {"member": "O (between the sites)", "note": "r²SCAN's are 1.90 Å apart.", "r²SCAN": 0.794, "PBEsol": 0.75, "RPBE": 0.731}, {"member": "P (in place of Cu)", "note": "r²SCAN's are 2.67 Å apart. Its own record lists doubts.", "r²SCAN": 0.055, "PBEsol": 0.032, "RPBE": 0.064}, {"member": "S (in place of Cu)", "note": "r²SCAN's are 2.63 Å apart.", "r²SCAN": 0.187, "PBEsol": 0.169, "RPBE": 0.182}], "agreement": {"margin": 0.02, "all methods": {"on_each_member's_sign": {"agree": 9, "disagree": 0, "too_close_to_tell": 1}, "on_each_pair's_order": {"agree": 43, "disagree": 0, "too_close_to_tell": 2}}, "PBEsol against r²SCAN": {"on_each_member's_sign": {"agree": 9, "disagree": 0, "too_close_to_tell": 1}, "on_each_pair's_order": {"agree": 45, "disagree": 0}, "mean_difference": -0.0326, "mean_absolute_difference_as_percent_of_the_mean_size": 11.4, "mean_absolute_difference_in_changes_between_members_as_percent_of_their_mean_size": 5.0}, "RPBE against r²SCAN": {"on_each_member's_sign": {"agree": 9, "disagree": 0, "too_close_to_tell": 1}, "on_each_pair's_order": {"agree": 43, "disagree": 0, "too_close_to_tell": 2}, "mean_difference": -0.0109, "mean_absolute_difference_as_percent_of_the_mean_size": 6.4, "mean_absolute_difference_in_changes_between_members_as_percent_of_their_mean_size": 6.8}}}]}